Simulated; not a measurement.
{"formula": "HgTi(AsO4)2", "space_group": "C2/m", "property": "orbital make-up of the electronic states", "method": {"name": "r²SCAN, with Löwdin's projections of the states", "program": "our DFT code", "known_error": "In our tests on 61 crystals, our DFT code and VASP agreed within 0.05 eV on a centre and 1 point on a share nine times in ten, but another choice of orbitals often changes a share by 10 to 60% of itself, and typically moves a centre by 0.1 eV, or by 0.3 for an early metal's d and 0.7 for a metal's p."}, "notes": ["Our DFT code projects the states on free atoms' orbitals, made orthogonal by Löwdin's method, and our own script averages over energy, so counts and shares are approximate.", "A shell's centre is the mean energy of the middle 80% of its filled states, over all its element's atoms, and its marks are the means around their 10% and 90% points. Its count includes its share of the bonds, so a formally empty shell has one too.", "What a shell has below the lowest energy that is counted, as in the 2s bands of N, O and F, is left out, so its count can be short.", "Energies are from the valence-band top, and states are counted down to −12 eV, or −17 for Hg 5d and As 4s. A shell may have gaps between its marks, so its centre is a mean and needn't be a level. Weight in a distant band can pull a mark far out, and the centre too.", "The shares of the highest filled and the lowest empty state are means over any states that are degenerate with them. Those within 0.3 eV can differ, since a flatter band nearby can outweigh that state.", "The rest of the states lies in shells that aren't named, such as most elements' outer s, or in no orbital, as between the atoms. Most metals' empty p shells aren't projected on, so their neighbours' counts and shares take in part of that weight.", "These states are calculated without spin–orbit coupling, which would split Hg 5d.", "The remaining notes are on the crystal's structure and ground state.", "The gap in r²SCAN is typically 20 to 30% too narrow, by our tests."], "structure": {"cell": {"a": 8.522, "b": 5.489, "c": 7.468, "beta": 97.95}, "sites": [["Hg", "2a", 0, 0, 0], ["Ti", "2c", 0, 0, 0.5], ["As", "4i", 0.3324, 0, 0.2895], ["O", "4i", 0.2129, 0, 0.4498], ["O", "4i", 0.2388, 0, 0.0755], ["O", "8j", 0.0497, 0.2511, 0.6883]], "relaxed_in": "r²SCAN", "starting_structure": "a calculated one, made by putting other elements into a structure from the Materials Project or the Crystallography Open Database and relaxing it with the learned potential PET-OMat"}, "values": {"filled_shells": {"Hg 5d": {"electrons_per_atom": 9.8, "centre_eV": -4.76, "lower_mark_eV": -6.0, "upper_mark_eV": -2.5}, "Ti 3d": {"electrons_per_atom": 1.9, "centre_eV": -3.6, "lower_mark_eV": -6.7, "upper_mark_eV": -1.4}, "As 4s": {"electrons_per_atom": 0.5, "centre_eV": -8.78, "lower_mark_eV": -9.1, "upper_mark_eV": -6.9}, "As 4p": {"electrons_per_atom": 1.1, "centre_eV": -4.83, "lower_mark_eV": -6.2, "upper_mark_eV": -2.3}, "O 2p": {"electrons_per_atom": 5.0, "centre_eV": -2.57, "lower_mark_eV": -6.2, "upper_mark_eV": -0.7}}, "shares_within_0.3_eV_of_the_valence_band_top_percent": {"O 2p": 92, "Hg 5d": 6, "the rest": 2}, "shares_within_0.3_eV_of_the_conduction_band_bottom_percent": {"Ti 3d": 76, "O 2p": 10, "As 4s": 6, "As 4p": 1, "the rest": 6}, "shares_of_the_highest_filled_state_percent": {"O 2p": 95, "Hg 5d": 4, "the rest": 1}, "shares_of_the_lowest_empty_state_percent": {"Ti 3d": 76, "As 4s": 8, "O 2p": 8, "As 4p": 1, "the rest": 7}}, "ground_state": {"method": "r²SCAN", "program": "our DFT code", "energy_above_hull_meV_per_atom": 0, "magnetic_order": "none"}, "run_times": {"this_property": ["Our DFT code, r²SCAN single point with density of states (12 atoms, 144 k-points, 1,152-point k-mesh for the density of states): 29 s on 16 vCPUs (Intel Xeon)."]}}